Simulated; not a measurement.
{"formula": "PbSe0.756S0.244", "space_group": "Fm-3m", "property": "random alloy", "of": {"alloy": "PbSe1-xSx", "x": 0.244}, "method": {"name": "r²SCAN+rVV10 on a special quasirandom cell of 90 atoms, at 0 K and without the entropy of mixing; the gap is HSE06's without spin–orbit coupling, self-consistent on one k-point, plus what a dense mesh adds in the end members, and with degenerate band edges averaged", "program": "The DFT code, and icet 4.0 for the arrangement", "known_error": "In our tests on 56 compounds of Tl, Pb or Bi, HSE06 without spin–orbit coupling missed the measured gap by 0.5 eV on average, and was usually too wide; in 15 alloys, mostly of tetrahedral semiconductors, its bowing was 0.2 eV off on average."}, "notes": ["The distances are means over each shared site's 6 nearest atoms.", "Our list of phases has no other structure of this formula, so none was compared."], "values": {"band_gap_eV": 0.74, "band_gap_with_spin_orbit_eV": null, "gap_type": "direct", "valence_top_at": "L", "conduction_bottom_at": "L", "bowing_at_this_x_eV": -0.01, "end_members_gaps_in_this_structure_eV": {"PbSe": 0.72, "PbS": 0.8}, "mixing_energy_meV_per_atom": 4.1, "interaction_parameter_eV_per_shared_site": 0.045, "formation_energy_eV_per_atom": -0.666, "density_g_per_cm3": 8.07, "volume_Å3_per_atom": 28.27, "volume_above_vegards_law_percent": 0.0, "mean_nearest_neighbour_distances_Å": {"Pb–Se": 3.06, "Pb–S": 3.0}}, "structure": {"cell": {"a": 6.093}, "sites": [["Pb", "4a", 0, 0, 0], [{"Se": 0.756, "S": 0.244}, "4b", 0.5, 0.5, 0.5]], "relaxed_in": "r²SCAN+rVV10", "starting_structure": "one between the relaxed PbSe and PbS, both begun in the structure of PbSe, which is a measured one from the Crystallography Open Database"}, "ground_state": {"method": "r²SCAN+rVV10", "program": "dft", "energy_above_hull_meV_per_atom": 4}, "notes_on_the_results": {"notes": ["The gap with spin–orbit coupling has no value, since the coupling may have inverted r²SCAN+rVV10's bands, whose gap is 0.58 eV without it. Taken as it stands, the coupling's change of −0.52 eV would give 0.22 eV.", "The structure is the supercell's average, in PbSe's symmetry, and the atoms lie up to 0.11 Å from its sites. A learned potential took the relaxation's first steps, and DFT finished it.", "The formation energy is relative to fcc Pb, orthorhombic S₈ and trigonal Se."]}, "run_times": {"this_property": ["r²SCAN+rVV10 single point, 6 runs (2 atoms): from 2 s (6×6×6 k-mesh) to 7 s (360 k-points) on 4 vCPUs, summing to 27 s.", "r²SCAN+rVV10 relaxation, 3 runs (2 atoms): from 7 s (7×7×7 k-mesh, 4 steps) to 11 s (7×7×7 k-mesh, 5 steps) on 4 vCPUs (Intel Xeon), summing to 26 s.", "r²SCAN+rVV10 relaxation (90 atoms, 2×2×2 k-mesh, 5 steps): 39 min on 16 vCPUs (Intel Xeon).", "r²SCAN+rVV10 single point with band energies, 6 runs (2 atoms): from 2 s (7×7×7 k-mesh, bands at 3 k-points) to 4 s (45 k-points, bands at 1 k-point) on 4 vCPUs, summing to 16 s.", "r²SCAN+rVV10 single point with band energies (90 atoms, 1 k-point, bands at 4 k-points): 9.4 min on 16 vCPUs (Intel Xeon).", "r²SCAN+rVV10+SOC single point with band energies, 3 runs (2 atoms): from 7 s (6×6×6 k-mesh, bands at 6 k-points) to 10 s (45 k-points, bands at 1 k-point) on 4 vCPUs, summing to 25 s.", "r²SCAN+rVV10+SOC single point with band energies (90 atoms, 1 k-point, bands at 1 k-point): 12 min on 32 vCPUs (AMD EPYC).", "The learned potential PET-MAD, first guess at the structure, which DFT may not use (2 atoms): 10 s on 4 vCPUs (AMD EPYC).", "The learned potential PET-MAD, relaxations of the shaken end members, with the choice of their supercell (90 atoms): 30 s on 4 vCPUs (Intel Xeon).", "HSE06 single point with band energies, 4 runs (2 atoms, bands at 1 k-point): from 5 s (6×6×6 k-mesh) to 23 s (45 k-points) on 16 vCPUs, summing to 42 s.", "icet and the learned potential PET-MAD, search for a special quasirandom structure, and its relaxation to start DFT from (90 atoms): 38 s on 4 vCPUs (AMD EPYC).", "HSE06 single point with unfolded bands (90 atoms, 1 k-point, bands at 1 k-point): 14 min on 32 vCPUs (AMD EPYC).", "Together these used 28 vCPU-hours.", "Of these, the runs added for a random alloy's supercell used 28 vCPU-hours.", "Its runs, timed or not, include those on its pure end members."]}}